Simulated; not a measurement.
{"formula": "Mg2Pb", "space_group": "Fm-3m", "property": "a calculation that gave no result", "of": "the gap in a hybrid whose exact exchange follows the crystal's screening at every distance", "method": {"name": "a range-separated dielectric-dependent hybrid, starting from the crystal as relaxed in r²SCAN", "program": "dft", "in_general": "DD-RSH-CAM (Chen et al., 2018, Phys. Rev. Materials 2, 073803) has full exact exchange at short range, and at long range a share 1/ε∞, by r²SCAN. Elements beyond Ni bring spin–orbit coupling, except beside some lanthanides. Zero-point motion is omitted. On 37 semiconductors without O or Cu, at measured cells, its mean error was 0.16 eV, and plain HSE06's 0.22. Many oxides' gaps are 0.5 to 1 eV too wide. The DFT code gives the permittivity, the screening and the levels. Our own scripts fit the range, and find the band edges, taking levels between the k-mesh's points from a like hybrid of shorter range."}, "notes": ["Its times may leave out other runs that it had begun."], "structure": {"cell": {"a": 6.828}, "sites": [["Mg", "8c", 0.25, 0.25, 0.25], ["Pb", "4a", 0, 0, 0]], "relaxed_in": "r²SCAN", "starting_structure": "a measured one from the Crystallography Open Database"}, "notes_on_the_results": {"notes": ["The electrons settled in a state without a gap in DD-RSH-CAM, although r²SCAN has one, so the result can't be trusted."]}, "run_times": {"this_calculation": ["r²SCAN DFPT permittivity and Born charges with their ground state (3 atoms, 8×8×8 k-mesh, 10×10×10 non-uniform k-mesh for the field's response in a reduced basis): 1.8 min on 4 vCPUs (Intel Xeon).", "RPA@r²SCAN dielectric matrix at one q-point with its ground state (3 atoms, 2×2×2 k-mesh, 714 empty bands, 150 eV screening cutoff): 21 s on 4 vCPUs (Intel Xeon).", "DD-RSH-CAM single point (3 atoms, 6×6×6 k-mesh): 17 s on 16 vCPUs (Intel Xeon).", "DD-RSH-CAM's screened stand-in single point with band energies (3 atoms, 6×6×6 k-mesh, bands at 2 k-points): 12 s on 16 vCPUs (Intel Xeon).", "Together these used 16 vCPU-minutes."]}}